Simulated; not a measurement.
{"material": "amorphous Si₂Tb₂O₇ on monolayer WSe₂", "family": "amorphous insulators on monolayer channels", "design": {"channel": "WSe2", "host": "Si", "guest": "Tb", "share": 0.5, "nitrogen": 0}, "what": "one periodic stack of amorphous Si₂Tb₂O₇ and monolayer WSe₂, with two interfaces", "formula": "Tb22W12H8O81Se24Si22", "method": "A stack is periodic, with one perfect trigonal prismatic sheet of 12 formula units between the two faces of a film of the insulator. The film was melted and quenched alone by the learned potential PET-MAD, with every mass set to 25 u, and four hydrogens on each face, which extra anions balance (two H₂O in an oxide). Restraints kept it within 21 Å, the anions apart, and each hydrogen on an anion near its face. That potential, with D3's dispersion, laid the sheet on the film and set the stack's height. Then r²SCAN+rVV10 relaxed its atoms for up to about eight steps at Γ, and r²SCAN at one other k-point lined up the sheet and the film's middle by the potentials at their atoms. The insulator's edges are medians over 6 cells of the glass alone, which PET-MAD quenched and r²SCAN relaxed. They are from PBE0 with 1/ε∞ of exact exchange, in one snapshot of PET-MAD's zero-point and 300 K vibrations. The sheet is cut from the 2H crystal, as r²SCAN+rVV10 relaxes that. Its edges are the free sheet's in HSE06, each moved as spin–orbit coupling moves r²SCAN's. The code is our DFT code, but for the crystal, the spin–orbit shifts and the glass's ε∞, which are VASP's.", "check_against_measurements": {"summary": "This method failed its check, against 20 barriers for holes by photoemission on MoS₂ and WS₂ of one or more layers. A change of insulator was 1.31 eV off (root mean square), where 0.5 was allowed and predicting no change gives 1.28. The values were 1.0 eV off, and the worst, one each of TiO₂ and ZnO, 2.5 eV. Three changes of channel on silica were 0.95 eV off, against 0.57. Six conduction edges by internal photoemission were from 0.4 eV too low to 1.4 eV too high. These figures are from before hydrogen was tethered to the anions in the melt. The channel's gap, which the barrier for electrons subtracts, is unchecked, as are the density, the permittivity and the bonds.", "properties": {}}, "known_limit": "Where our DFT code holds a lanthanide's 4f shell in the core, it uses pslibrary's PAW files with an added f projector. That projector was set by agreement with VASP, so a repeat in VASP isn't wholly independent.", "caveats": ["The barriers rest on the dipoles of the film's faces, which the potential and the assumed amount of hydrogen set, and the standard errors leave that out. The potential feels no long-range field, and nothing keeps a film unpolarised. So a stack's barriers are for the film's middle, between faces whose own can differ by 2 eV. An insulator that is grown on a sheet may meet it quite differently, and its screening of the sheet's gap isn't included.", "A stack has a gap if r²SCAN gives it over 0.3 eV at its one k-point. The others are averaged in, and the mean is unsound if they are the majority.", "The learned potential treated Tb as Y. DFT has Tb with its 4f shell in the core, so the edges leave out any 4f levels.", "By our own rule, a cell is partly crystallised if its cations' strongest Bragg peak is over half a perfect crystal's. Glassy ones have 0.15 to 0.4 of it, and some lie between.", "The hybrid's gaps of these glasses can miss those of real films by about 2 eV either way. Silica's is 9.9 eV against a measured 8.9 (Afanas'ev and Stesmans, 2000).", "The quick quench leaves defects in some films, such as molecules of water, or silicon with under four anions."], "against_photoemission": "This very pair wasn't compared. In the check's SiO₂ on multilayer WSe₂, the insulator's conduction edge over the channel's valence edge is 0.41 eV below one group's measured value. This design may miss by another amount.", "this_stack": {"electron_barrier_ev": 2.264, "hole_barrier_ev": 3.215, "r2scan_gap_at_one_k_point_ev": 2.253}, "mean_of_all_stacks": {"electron_barrier_ev": 2.011, "hole_barrier_ev": 3.469, "percent_with_a_gap": 100.0}, "partly_crystallised": false, "strongest_bragg_peak_of_the_cations": 0.214, "closest_pair_across_without_hydrogen": {"atoms": "Se–O", "angstrom": 2.96}, "hydrogens_on_no_anion": 0, "quench_ps": 13.8, "structure_from_learned_potential": {"lattice_angstrom": [[11.424, 0.0, 0.0], [-5.712, 9.894, 0.0], [0.0, 0.0, 25.213]], "sites_fractional": [["W", 0.1628, 0.6601, 0.067], ["Se", 0.83, 0.3247, 0.0011], ["Se", 0.8292, 0.3249, 0.1317], ["W", 0.3287, 0.9914, 0.0665], ["Se", 0.9965, 0.6591, 0.0003], ["Se", 0.9954, 0.6587, 0.1329], ["W", 0.1633, 0.1584, 0.0671], ["Se", 0.8305, 0.8262, 0.9997], ["Se", 0.829, 0.8251, 0.1322], ["W", 0.3304, 0.493, 0.0666], ["Se", 0.9966, 0.1574, 0.0018], ["Se", 0.9954, 0.1577, 0.1326], ["W", 0.4955, 0.8248, 0.066], ["Se", 0.1637, 0.4944, 0.0018], ["Se", 0.1635, 0.4926, 0.1326], ["W", 0.4961, 0.3258, 0.0662], ["Se", 0.1628, 0.9923, 0.0007], ["Se", 0.1624, 0.9914, 0.1328], ["W", 0.6631, 0.6603, 0.0655], ["Se", 0.329, 0.3251, 0.0009], ["Se", 0.3302, 0.3261, 0.1325], ["W", 0.8286, 0.9907, 0.0662], ["Se", 0.4955, 0.6586, 0.9996], ["Se", 0.4971, 0.6595, 0.1322], ["W", 0.6613, 0.1567, 0.0663], ["Se", 0.3287, 0.8253, 0.0004], ["Se", 0.3301, 0.8261, 0.1327], ["W", 0.8299, 0.4936, 0.0664], ["Se", 0.4956, 0.1582, 0.0003], ["Se", 0.4958, 0.1585, 0.1319], ["W", 0.996, 0.8251, 0.0665], ["Se", 0.6631, 0.4921, 0.0001], ["Se", 0.6626, 0.4944, 0.131], ["W", 0.9977, 0.3255, 0.0671], ["Se", 0.6622, 0.9912, 0.0003], ["Se", 0.6623, 0.9906, 0.1315], ["Si", 0.077, 0.3198, 0.2957], ["O", 0.3946, 0.8946, 0.8022], ["O", 0.071, 0.2921, 0.4617], ["Tb", 0.8081, 0.2879, 0.2605], ["O", 0.6707, 0.3657, 0.2321], ["O", 0.6448, 0.9075, 0.5011], ["O", 0.5312, 0.7288, 0.7324], ["O", 0.4629, 0.5579, 0.6488], ["Tb", 0.0829, 0.3432, 0.7234], ["Si", 0.1039, 0.9326, 0.4664], ["O", 0.0132, 0.0447, 0.6542], ["Si", 0.4198, 0.0351, 0.4646], ["O", 0.3186, 0.5014, 0.4515], ["O", 0.7649, 0.6961, 0.7963], ["O", 0.6881, 0.4719, 0.4574], ["Si", 0.9359, 0.8057, 0.7976], ["O", 0.0004, 0.7099, 0.8064], ["Tb", 0.8241, 0.0317, 0.6167], ["O", 0.5977, 0.3357, 0.6008], ["O", 0.0976, 0.9145, 0.5863], ["O", 0.0537, 0.8854, 0.4067], ["Si", 0.5961, 0.9705, 0.2854], ["Tb", 0.3647, 0.2564, 0.7702], ["Tb", 0.5309, 0.9294, 0.68], ["O", 0.6003, 0.0845, 0.7574], ["O", 0.0545, 0.7034, 0.6623], ["O", 0.6581, 0.8196, 0.6448], ["Tb", 0.9552, 0.5044, 0.7912], ["O", 0.5211, 0.5487, 0.5287], ["Tb", 0.538, 0.3708, 0.5178], ["Si", 0.5049, 0.0558, 0.8109], ["Tb", 0.1434, 0.1341, 0.5723], ["Si", 0.8393, 0.1116, 0.3673], ["O", 0.4433, 0.1515, 0.8143], ["Tb", 0.5383, 0.692, 0.4692], ["O", 0.2637, 0.3382, 0.6196], ["O", 0.8054, 0.3802, 0.863], ["O", 0.4767, 0.4176, 0.3116], ["Tb", 0.8552, 0.6635, 0.4294], ["O", 0.2993, 0.0487, 0.3382], ["O", 0.3321, 0.1418, 0.5988], ["Si", 0.1603, 0.6541, 0.6776], ["O", 0.7853, 0.6664, 0.3445], ["Tb", 0.694, 0.4671, 0.3102], ["O", 0.2347, 0.2744, 0.8286], ["O", 0.8423, 0.6774, 0.5848], ["O", 0.1671, 0.4673, 0.3263], ["O", 0.6659, 0.0826, 0.2415], ["O", 0.306, 0.7948, 0.6761], ["O", 0.0332, 0.138, 0.7525], ["O", 0.8675, 0.2915, 0.7535], ["Si", 0.5899, 0.6894, 0.6806], ["Tb", 0.0689, 0.5912, 0.34], ["Si", 0.0504, 0.0313, 0.7152], ["Si", 0.7075, 0.0079, 0.8604], ["O", 0.8363, 0.0837, 0.8977], ["Tb", 0.8229, 0.5452, 0.6452], ["O", 0.8867, 0.9219, 0.5565], ["O", 0.7553, 0.0634, 0.695], ["O", 0.5124, 0.6689, 0.3798], ["O", 0.4501, 0.9656, 0.5142], ["Si", 0.232, 0.338, 0.4613], ["O", 0.454, 0.9469, 0.305], ["O", 0.7889, 0.4994, 0.7406], ["O", 0.2852, 0.3085, 0.5165], ["O", 0.0959, 0.4151, 0.5515], ["O", 0.0937, 0.3988, 0.8129], ["Tb", 0.3385, 0.5215, 0.5652], ["Si", 0.5299, 0.8982, 0.5415], ["Tb", 0.0012, 0.119, 0.8423], ["O", 0.2093, 0.0665, 0.717], ["O", 0.9937, 0.7955, 0.5003], ["O", 0.4476, 0.3147, 0.6801], ["Si", 0.6958, 0.563, 0.7558], ["Si", 0.7631, 0.133, 0.7508], ["Tb", 0.2294, 0.9405, 0.6525], ["O", 0.9622, 0.876, 0.7379], ["O", 0.7508, 0.791, 0.4384], ["O", 0.112, 0.5613, 0.7307], ["O", 0.9078, 0.4412, 0.6097], ["O", 0.224, 0.7864, 0.349], ["Si", 0.3461, 0.9398, 0.3502], ["O", 0.9195, 0.1608, 0.5409], ["O", 0.7197, 0.3069, 0.3378], ["Tb", 0.5372, 0.6714, 0.815], ["O", 0.1593, 0.2416, 0.3038], ["O", 0.7972, 0.1401, 0.4237], ["O", 0.1707, 0.5455, 0.6356], ["O", 0.973, 0.9219, 0.8405], ["O", 0.685, 0.6228, 0.6966], ["O", 0.9934, 0.2796, 0.6432], ["O", 0.5916, 0.8249, 0.2695], ["Si", 0.2155, 0.4011, 0.8474], ["O", 0.4648, 0.0895, 0.6638], ["O", 0.6109, 0.0795, 0.8599], ["O", 0.0783, 0.0543, 0.4836], ["O", 0.9167, 0.533, 0.2738], ["O", 0.8775, 0.3522, 0.4932], ["O", 0.2615, 0.2767, 0.4082], ["Tb", 0.3492, 0.4738, 0.3609], ["Si", 0.9472, 0.82, 0.5614], ["O", 0.9143, 0.0235, 0.3751], ["O", 0.5968, 0.9782, 0.5964], ["Tb", 0.7464, 0.3204, 0.4271], ["O", 0.9208, 0.5291, 0.3978], ["O", 0.2621, 0.991, 0.4752], ["Si", 0.4712, 0.2189, 0.6336], ["O", 0.7879, 0.0539, 0.8007], ["O", 0.0181, 0.3366, 0.2409], ["Si", 0.9792, 0.305, 0.5093], ["O", 0.4277, 0.9727, 0.4075], ["O", 0.6187, 0.8476, 0.862], ["O", 0.1305, 0.3204, 0.903], ["O", 0.5217, 0.1965, 0.4664], ["O", 0.7001, 0.0023, 0.3359], ["O", 0.9288, 0.243, 0.3302], ["O", 0.2957, 0.3904, 0.7238], ["O", 0.3502, 0.5421, 0.853], ["Tb", 0.8568, 0.0013, 0.474], ["Tb", 0.7116, 0.8, 0.3529], ["Tb", 0.1458, 0.0888, 0.3622], ["O", 0.4258, 0.7345, 0.5437], ["Si", 0.0297, 0.4145, 0.6105], ["O", 0.5482, 0.4756, 0.7819], ["Si", 0.3664, 0.3985, 0.6681], ["H", 0.5555, 0.7832, 0.2357], ["H", 0.4159, 0.3316, 0.2954], ["H", 0.94, 0.5771, 0.2396], ["H", 0.5847, 0.2961, 0.2189], ["H", 0.3011, 0.8628, 0.8102], ["H", 0.0782, 0.3545, 0.9201], ["H", 0.7442, 0.2823, 0.8638], ["H", 0.7911, 0.413, 0.8963]]}, "structure_after_r2scan": {"lattice_angstrom": [[11.424, 0.0, 0.0], [-5.712, 9.894, 0.0], [0.0, 0.0, 25.213]], "sites_fractional": [["W", 0.1702, 0.6575, 0.0668], ["Se", 0.8373, 0.3219, 0.9999], ["Se", 0.837, 0.3217, 0.1314], ["W", 0.3371, 0.9899, 0.066], ["Se", 0.004, 0.6562, 0.9998], ["Se", 0.0019, 0.6558, 0.1325], ["W", 0.1705, 0.1562, 0.0661], ["Se", 0.838, 0.824, 0.9983], ["Se", 0.8359, 0.8226, 0.1315], ["W", 0.3372, 0.4896, 0.0659], ["Se", 0.0039, 0.1546, 0.0002], ["Se", 0.003, 0.1545, 0.1323], ["W", 0.5025, 0.8224, 0.0657], ["Se", 0.1711, 0.4928, 0.0011], ["Se", 0.1707, 0.4894, 0.1326], ["W", 0.5031, 0.323, 0.065], ["Se", 0.1704, 0.9896, 0.9996], ["Se", 0.1698, 0.9891, 0.1321], ["W", 0.6704, 0.6578, 0.0643], ["Se", 0.3359, 0.3229, 0.9992], ["Se", 0.3376, 0.323, 0.1321], ["W", 0.8366, 0.9888, 0.0651], ["Se", 0.5021, 0.6563, 0.9988], ["Se", 0.5044, 0.6564, 0.1317], ["W", 0.6689, 0.1546, 0.0656], ["Se", 0.3359, 0.8229, 0.9997], ["Se", 0.3377, 0.824, 0.1328], ["W", 0.8367, 0.4896, 0.0657], ["Se", 0.503, 0.1555, 0.9991], ["Se", 0.5038, 0.1573, 0.1318], ["W", 0.0029, 0.8227, 0.0657], ["Se", 0.6707, 0.4896, 0.9986], ["Se", 0.6695, 0.4922, 0.1302], ["W", 0.0048, 0.3221, 0.0662], ["Se", 0.6682, 0.9878, 0.9994], ["Se", 0.6705, 0.9882, 0.1313], ["Si", 0.0844, 0.3142, 0.2948], ["O", 0.4011, 0.8968, 0.7947], ["O", 0.0675, 0.2869, 0.4589], ["Tb", 0.8028, 0.2714, 0.2619], ["O", 0.707, 0.3903, 0.2331], ["O", 0.638, 0.9123, 0.5036], ["O", 0.5272, 0.7312, 0.7306], ["O", 0.4608, 0.5606, 0.6475], ["Tb", 0.0814, 0.3452, 0.72], ["Si", 0.0931, 0.9278, 0.4684], ["O", 0.0107, 0.0523, 0.6541], ["Si", 0.4095, 0.0299, 0.4689], ["O", 0.3107, 0.5011, 0.4477], ["O", 0.7636, 0.6973, 0.7952], ["O", 0.6755, 0.4689, 0.4585], ["Si", 0.934, 0.8078, 0.7958], ["O", 0.0005, 0.7137, 0.8031], ["Tb", 0.8171, 0.04, 0.6153], ["O", 0.5935, 0.3362, 0.6011], ["O", 0.0919, 0.9168, 0.587], ["O", 0.0417, 0.8782, 0.4091], ["Si", 0.5904, 0.9754, 0.2837], ["Tb", 0.361, 0.2574, 0.771], ["Tb", 0.5258, 0.9282, 0.6838], ["O", 0.603, 0.098, 0.7573], ["O", 0.0467, 0.6993, 0.6611], ["O", 0.6586, 0.8227, 0.644], ["Tb", 0.9554, 0.5064, 0.7912], ["O", 0.5124, 0.5526, 0.5262], ["Tb", 0.5254, 0.3694, 0.5185], ["Si", 0.5035, 0.0577, 0.8099], ["Tb", 0.1379, 0.1369, 0.5733], ["Si", 0.8461, 0.1264, 0.3668], ["O", 0.4325, 0.1445, 0.8151], ["Tb", 0.5273, 0.6974, 0.4674], ["O", 0.2569, 0.3405, 0.6214], ["O", 0.8053, 0.378, 0.8635], ["O", 0.5063, 0.4094, 0.3204], ["Tb", 0.8406, 0.6655, 0.4298], ["O", 0.2943, 0.03, 0.3451], ["O", 0.3283, 0.1454, 0.5986], ["Si", 0.1547, 0.6526, 0.6759], ["O", 0.7858, 0.6838, 0.3446], ["Tb", 0.7358, 0.4858, 0.3139], ["O", 0.2332, 0.2794, 0.8294], ["O", 0.8322, 0.6859, 0.5888], ["O", 0.1888, 0.468, 0.3175], ["O", 0.6283, 0.0799, 0.2372], ["O", 0.2997, 0.7929, 0.6743], ["O", 0.0308, 0.1414, 0.7528], ["O", 0.8688, 0.2975, 0.7501], ["Si", 0.5886, 0.6921, 0.6793], ["Tb", 0.0737, 0.5638, 0.3538], ["Si", 0.0462, 0.0348, 0.7148], ["Si", 0.7055, 0.0111, 0.8604], ["O", 0.8336, 0.0876, 0.898], ["Tb", 0.8172, 0.5436, 0.6449], ["O", 0.8869, 0.9336, 0.5572], ["O", 0.7529, 0.0633, 0.6961], ["O", 0.5094, 0.6693, 0.3775], ["O", 0.4443, 0.9736, 0.5215], ["Si", 0.2302, 0.3389, 0.4597], ["O", 0.4542, 0.9317, 0.315], ["O", 0.786, 0.4996, 0.74], ["O", 0.2803, 0.3131, 0.5166], ["O", 0.091, 0.4158, 0.548], ["O", 0.0908, 0.401, 0.8107], ["Tb", 0.3311, 0.5237, 0.5652], ["Si", 0.5235, 0.9009, 0.5448], ["Tb", 0.9999, 0.1213, 0.8431], ["O", 0.2053, 0.07, 0.717], ["O", 0.9795, 0.7937, 0.5027], ["O", 0.4439, 0.3175, 0.68], ["Si", 0.6932, 0.5634, 0.7556], ["Si", 0.7634, 0.1394, 0.7505], ["Tb", 0.2241, 0.9413, 0.6532], ["O", 0.9581, 0.8783, 0.736], ["O", 0.7403, 0.7949, 0.4383], ["O", 0.1111, 0.5619, 0.7293], ["O", 0.9007, 0.4424, 0.6032], ["O", 0.2211, 0.7666, 0.359], ["Si", 0.3415, 0.922, 0.358], ["O", 0.9005, 0.1693, 0.5365], ["O", 0.7135, 0.2904, 0.3375], ["Tb", 0.5328, 0.672, 0.8139], ["O", 0.1595, 0.2298, 0.3054], ["O", 0.7832, 0.1359, 0.4219], ["O", 0.1612, 0.5425, 0.6334], ["O", 0.9715, 0.9233, 0.8391], ["O", 0.6794, 0.6221, 0.6967], ["O", 0.9831, 0.2785, 0.6393], ["O", 0.5956, 0.8341, 0.2692], ["Si", 0.2108, 0.4049, 0.847], ["O", 0.4585, 0.091, 0.665], ["O", 0.605, 0.0779, 0.8597], ["O", 0.0743, 0.055, 0.4836], ["O", 0.9488, 0.5226, 0.2809], ["O", 0.8949, 0.3763, 0.48], ["O", 0.2681, 0.275, 0.4097], ["Tb", 0.3633, 0.4663, 0.3575], ["Si", 0.9395, 0.8251, 0.5636], ["O", 0.9124, 0.0306, 0.3767], ["O", 0.5901, 0.9788, 0.5999], ["Tb", 0.7249, 0.3109, 0.4253], ["O", 0.8832, 0.5223, 0.3871], ["O", 0.2501, 0.9798, 0.4774], ["Si", 0.4666, 0.2202, 0.6341], ["O", 0.7884, 0.0637, 0.8013], ["O", 0.0072, 0.302, 0.2411], ["Si", 0.9761, 0.3115, 0.5037], ["O", 0.4236, 0.9585, 0.4154], ["O", 0.6194, 0.8507, 0.86], ["O", 0.1233, 0.325, 0.9021], ["O", 0.5063, 0.1922, 0.4668], ["O", 0.7263, 0.0357, 0.323], ["O", 0.9532, 0.2704, 0.3392], ["O", 0.2973, 0.3987, 0.7247], ["O", 0.3446, 0.5469, 0.8525], ["Tb", 0.8503, 0.005, 0.4731], ["Tb", 0.7088, 0.8125, 0.3512], ["Tb", 0.1451, 0.0829, 0.3654], ["O", 0.4173, 0.7378, 0.5452], ["Si", 0.0212, 0.4137, 0.6064], ["O", 0.5464, 0.4752, 0.7822], ["Si", 0.3645, 0.4029, 0.6685], ["H", 0.5295, 0.7705, 0.2448], ["H", 0.4616, 0.3138, 0.3122], ["H", 0.9841, 0.5608, 0.2464], ["H", 0.6168, 0.3359, 0.2193], ["H", 0.308, 0.8552, 0.8057], ["H", 0.0623, 0.3525, 0.9163], ["H", 0.7445, 0.2801, 0.8644], ["H", 0.7986, 0.4085, 0.8985]]}, "definitions": "The barrier for holes is the channel's valence edge less the insulator's, and that for electrons is the insulator's conduction edge less the channel's. By our own rule, the glass's valence edge passes over one filled level for every 20 anions, which in oxides usually puts it 0.2 to 0.7 eV under the highest, and with nitrogen can put it further. Its conduction edge passes over up to as many empty levels that are spread over fewer than ten atoms.", "run_times": ["r²SCAN and HSE06 on the channel in our DFT code, 2 runs (3 to 12 atoms): 24 to 45 s each on 16 vCPUs (AMD EPYC, Intel Xeon).", "melt, quench and vibrations of the glass with PET-MAD, 6 runs (110 atoms): 1,655 to 3,302 s each on 4 vCPUs (AMD EPYC).", "r²SCAN relaxation of the glass in our DFT code, 6 runs (110 atoms): 213 to 869 s each on 16 vCPUs (AMD EPYC, Intel Xeon).", "levels of the glass in our DFT code, once with HSE06 and twice with dielectric-dependent PBE0, 6 runs (110 atoms): 219 to 631 s each on 16 vCPUs (AMD EPYC, Intel Xeon).", "melt and quench of the film with PET-MAD, 16 runs (133 atoms): 853 to 1,870 s each on 4 vCPUs (AMD EPYC, Intel Xeon).", "relaxation of the sheet on the film with PET-MAD and D3, 16 runs (169 atoms): 360 to 782 s each on 4 vCPUs (AMD EPYC).", "r²SCAN+rVV10 relaxation of the stack in our DFT code, 16 runs (169 atoms): 88 to 264 s each on 16 vCPUs (AMD EPYC, Intel Xeon)."]}